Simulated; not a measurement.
{"material": "amorphous SiO₂/largely crystalline HfO₂ with an oxide layer of 75% Ho and 25% U", "family": "dipole layers between amorphous silica and largely crystalline hafnia", "design": {"dopant": "U", "codopant": "Ho", "share": 75}, "added_cations_1e14_per_cm2": {"Ho": 5.44, "U": 1.81}, "method": "Learned potentials made this structure. NEP89 quenched the two films, and PET-MAD relaxed them, and then, with every mass set to 25 u, melted the middle of the stack at 5000 K, held it at 3200 K for 4.5 ps, cooled it to 1400 K in 9 ps and then to 100 K, and relaxed it. r²SCAN in our DFT code at 500 eV (PAW, Γ point, dipole correction) then relaxed it for up to 12 steps, towards 0.12 eV/Å. Atoms tagged 0 stayed where the potentials put them, and those tagged 2 moved as one body. The undoped stacks' and crystalline oxides' values were calculated beforehand in our DFT code, with the same PAW files. A threshold shift is the vacuum step of a blank, which is the same stack with a layer of HfO₂, less this stack's. The learned potential is poor for open 4f shells, so it melted Y in place of Ho, and only the DFT relaxation tells the two apart. There Ho is trivalent, with its 4f electrons held in the core, so their levels are left out of the gap.", "check_against_measurements": "This method missed its check: for six elements, differences between mean shifts were 0.32 V off, where 0.25 was allowed and predicting no change gives 0.44. That supports a large change's direction, and not its size. The other quantities are unchecked. No measured shift was compared for Ho. No measured shift was compared for U.", "limits": "There is no silicon channel, gate metal or fixed charge, and the layer was put at the interface by hand. The potentials have no explicit long-range electrostatics. PET-MAD's energies favour large dipoles more than r²SCAN's do, so it probably exaggerates differences between layers. The slab's free faces can set its gap. The melt's height is fixed by an assumed volume for each oxide, which the added thickness mostly repeats.", "note": "This is one small glass. Its step scatters from glass to glass by 0.6 to 1.2 V, depending on the layer, so only the mean of many is a prediction. A state's shares are as our DFT code divides it among the atoms, and another division would give other shares.", "caution": "Some of these results are doubtful; see the notes after them.", "zero_of_the_shifts": "The blank only adds HfO₂ to HfO₂, which should shift nothing, yet its vacuum step lies 0.26 ± 0.05 V from that of the stack with no layer, for an unknown cause. So the zero of these shifts is unsure by about that much, and those from the blank were mostly more negative than the measured ones. This layer's mean shift is negative from the blank and positive from the stack with no layer, so the calculation doesn't show which way it moves a threshold.", "threshold_shift_of_all_cells_V": {"mean": -0.225, "standard_error": 0.073, "cells": 126, "mean_from_the_stack_with_no_layer": 0.042}, "r2SCAN": {"vacuum_step_hafnia_less_silica_eV": -1.566, "slab_gap_eV": 1.953, "highest_filled_state_shares": {"O": 0.95, "Si": 0.04, "Hf": 0.0, "Ho": 0.01, "U": 0.0}, "lowest_empty_state_shares": {"O": 0.1, "Si": 0.0, "Hf": 0.0, "Ho": 0.0, "U": 0.9}, "threshold_shift_V": 0.007, "largest_force_left_eV_per_angstrom": 0.074, "dopants": {"Ho": {"effective_coordination_number": 5.87, "oxygen_bond_angstrom": 2.27, "share_of_its_oxygens_on_Si": 0.43, "share_of_its_oxygens_on_Hf": 0.54}, "U": {"effective_coordination_number": 4.04, "oxygen_bond_angstrom": 1.984, "share_of_its_oxygens_on_Si": 0.1, "share_of_its_oxygens_on_Hf": 0.5}}, "Si_O_Si_bridges": 43, "oxygens_on_one_Si": 11, "O_O_bonds": 0}, "structure_from_the_learned_potentials": {"cell_angstrom": [10.5, 10.5, 29.0], "elements": "O O Si O O O O Si Si O O Si O O O Si O O Si Si Si O O Si O O O Si O O Si Si O O O O O Si Si O O O Si Si O O Si O O Si O O O O O O O O O Si O Si Si O O O O Si Si O O Si O Hf O Hf O Hf Hf O O Hf Hf O O O O Hf O O O O O O O Hf O Hf O Hf O Hf O O Hf O O Hf O O O Hf O Hf O O O O O Hf O O O Hf O O O O Hf Hf O Hf Hf Hf O O O Hf O O O O O Hf O O O O O Ho O Ho O O O Ho O O Ho U Ho Ho O U O O O", "tags": "01110100010100111001001000001100110001001010111011101010000110101111011111221112112122221122211211111212211122222222111112111212122112122221122211111111111111111111111", "positions_angstrom": [[2.293, 9.936, 7.071], [7.726, 0.575, 9.949], [3.683, 6.189, 11.58], [2.428, 7.248, 11.263], [10.026, 10.475, 7.276], [4.662, 8.368, 18.221], [7.614, 9.796, 5.967], [3.198, 8.731, 6.476], [0.568, 2.601, 8.544], [3.832, 1.613, 12.423], [9.346, 1.275, 5.179], [6.275, 7.99, 11.849], [1.461, 1.271, 8.552], [9.196, 4.045, 5.31], [5.833, 2.806, 11.224], [6.308, 6.062, 9.725], [7.42, 7.047, 18.533], [6.15, 9.936, 8.123], [1.002, 10.329, 7.97], [7.112, 3.717, 11.502], [3.392, 6.002, 7.353], [3.493, 7.612, 7.629], [9.419, 4.359, 13.903], [0.441, 7.893, 5.676], [5.853, 1.203, 6.161], [0.282, 7.858, 7.318], [1.754, 5.787, 7.419], [6.083, 5.442, 6.618], [6.754, 7.531, 10.345], [5.033, 0.458, 10.374], [0.398, 6.431, 8.128], [9.341, 2.633, 6.1], [7.271, 4.834, 10.294], [3.611, 2.611, 9.889], [2.081, 8.043, 5.404], [0.166, 2.857, 7.002], [4.703, 9.292, 5.995], [2.984, 4.059, 9.584], [6.062, 10.117, 6.506], [10.09, 9.16, 5.095], [7.376, 7.384, 12.897], [6.029, 2.026, 8.622], [3.927, 6.712, 14.478], [9.2, 10.286, 5.871], [0.842, 9.49, 9.361], [1.442, 3.803, 9.119], [0.642, 9.766, 10.967], [9.614, 5.577, 7.532], [4.434, 3.195, 15.257], [4.525, 1.907, 11.005], [9.714, 2.376, 9.409], [6.267, 6.156, 8.061], [6.062, 9.733, 15.648], [4.55, 5.86, 6.151], [0.038, 8.334, 11.529], [10.116, 6.56, 5.164], [7.469, 5.895, 5.845], [5.995, 3.833, 6.622], [8.076, 2.392, 7.079], [6.248, 0.56, 9.293], [4.701, 7.583, 12.064], [9.087, 5.544, 5.956], [8.967, 1.46, 10.5], [3.85, 4.76, 8.322], [1.962, 10.12, 11.773], [0.492, 5.959, 12.566], [4.897, 5.792, 10.465], [0.835, 6.94, 11.272], [6.465, 2.39, 7.104], [8.384, 2.577, 11.592], [0.398, 6.448, 9.745], [0.209, 5.396, 14.075], [8.942, 4.868, 17.984], [8.155, 0.093, 19.502], [4.68, 0.541, 21.896], [8.172, 1.803, 23.475], [0.406, 2.173, 13.629], [1.126, 5.324, 19.72], [0.881, 3.729, 16.847], [6.418, 2.954, 23.903], [8.277, 1.91, 18.822], [4.661, 10.279, 19.416], [9.918, 4.389, 22.372], [6.425, 9.752, 20.287], [4.68, 5.791, 21.89], [9.925, 0.513, 23.849], [1.169, 0.546, 21.891], [4.674, 7.051, 23.472], [3.376, 6.111, 15.949], [2.818, 4.826, 10.997], [9.928, 8.204, 23.902], [8.176, 8.519, 22.088], [4.677, 8.518, 22.083], [6.146, 0.203, 18.072], [7.379, 2.096, 15.552], [4.673, 1.803, 23.475], [6.522, 4.472, 20.141], [3.152, 6.999, 17.829], [8.477, 9.376, 17.95], [6.644, 8.698, 17.351], [1.103, 0.316, 18.567], [1.17, 1.804, 23.473], [9.871, 4.592, 20.355], [1.169, 3.27, 22.082], [1.172, 7.054, 23.468], [2.774, 9.79, 20.218], [1.082, 3.127, 18.846], [7.914, 3.177, 17.303], [6.429, 0.513, 23.846], [4.672, 3.265, 22.08], [2.922, 5.761, 23.834], [9.925, 9.641, 22.375], [8.168, 5.797, 21.891], [2.921, 4.384, 22.369], [8.17, 3.27, 22.084], [1.164, 5.794, 21.888], [3.608, 0.206, 17.465], [2.905, 4.321, 20.273], [10.002, 6.442, 15.1], [8.194, 5.682, 19.715], [2.328, 7.074, 19.672], [2.922, 8.201, 23.9], [5.669, 3.074, 17.74], [4.738, 3.763, 19.469], [3.305, 0.529, 14.81], [6.423, 5.761, 23.848], [4.335, 5.279, 18.183], [6.422, 8.203, 23.905], [1.034, 8.737, 19.511], [6.428, 9.636, 22.377], [8.18, 0.546, 21.893], [1.789, 1.579, 19.882], [5.069, 4.718, 16.283], [6.421, 4.388, 22.374], [1.372, 5.548, 17.701], [9.92, 2.955, 23.902], [2.922, 0.512, 23.842], [8.174, 7.051, 23.476], [2.921, 2.953, 23.9], [1.59, 8.408, 17.542], [9.907, 9.756, 20.277], [1.175, 8.521, 22.078], [9.919, 5.762, 23.844], [2.926, 9.637, 22.375], [8.77, 0.429, 13.859], [9.998, 0.433, 11.179], [7.038, 4.281, 12.98], [6.168, 9.52, 12.429], [3.523, 5.733, 13.212], [2.683, 2.641, 14.038], [0.418, 10.23, 15.605], [7.642, 5.817, 14.378], [9.683, 2.89, 16.281], [7.782, 7.752, 15.883], [3.79, 1.795, 19.579], [9.478, 7.13, 17.179], [7.041, 4.728, 16.21], [5.477, 6.27, 14.852], [5.292, 1.224, 16.157], [1.988, 0.001, 16.44], [3.753, 9.717, 12.806], [7.519, 9.214, 14.178], [3.449, 8.234, 14.43], [9.066, 2.293, 14.129], [1.329, 4.496, 14.857], [1.992, 2.244, 16.274], [10.211, 7.06, 19.381]]}, "structure_after_r2SCAN": {"cell_angstrom": [10.5, 10.5, 29.0], "elements": "O O Si O O O O Si Si O O Si O O O Si O O Si Si Si O O Si O O O Si O O Si Si O O O O O Si Si O O O Si Si O O Si O O Si O O O O O O O O O Si O Si Si O O O O Si Si O O Si O Hf O Hf O Hf Hf O O Hf Hf O O O O Hf O O O O O O O Hf O Hf O Hf O Hf O O Hf O O Hf O O O Hf O Hf O O O O O Hf O O O Hf O O O O Hf Hf O Hf Hf Hf O O O Hf O O O O O Hf O O O O O Ho O Ho O O O Ho O O Ho U Ho Ho O U O O O", "tags": "01110100010100111001001000001100110001001010111011101010000110101111011111221112112122221122211211111212211122222222111112111212122112122221122211111111111111111111111", "positions_angstrom": [[2.293, 9.936, 7.071], [7.765, 0.552, 9.913], [3.804, 6.286, 11.44], [2.566, 7.313, 11.002], [10.026, 10.475, 7.276], [5.006, 8.536, 17.9], [7.614, 9.796, 5.967], [3.198, 8.731, 6.476], [0.568, 2.601, 8.544], [3.933, 1.752, 12.309], [9.346, 1.275, 5.179], [6.406, 8.107, 11.67], [1.461, 1.271, 8.552], [9.196, 4.045, 5.31], [5.888, 2.949, 11.103], [6.433, 6.103, 9.682], [7.792, 7.227, 18.165], [6.15, 9.936, 8.123], [1.002, 10.329, 7.97], [7.206, 3.788, 11.431], [3.392, 6.002, 7.353], [3.493, 7.612, 7.629], [9.621, 4.514, 13.71], [0.441, 7.893, 5.676], [5.853, 1.203, 6.161], [0.282, 7.858, 7.318], [1.754, 5.787, 7.419], [6.083, 5.442, 6.618], [6.864, 7.609, 10.179], [5.079, 0.512, 10.374], [0.398, 6.431, 8.128], [9.341, 2.633, 6.1], [7.432, 4.902, 10.239], [3.62, 2.616, 9.787], [2.081, 8.043, 5.404], [0.166, 2.857, 7.002], [4.703, 9.292, 5.995], [2.979, 4.07, 9.556], [6.062, 10.117, 6.506], [10.09, 9.16, 5.095], [7.544, 7.498, 12.666], [6.029, 2.026, 8.622], [4.172, 6.93, 14.266], [9.2, 10.286, 5.871], [0.887, 9.479, 9.348], [1.425, 3.807, 9.15], [0.756, 9.83, 10.94], [9.614, 5.577, 7.532], [4.628, 3.345, 15.021], [4.603, 2.019, 10.89], [9.699, 2.388, 9.368], [6.267, 6.156, 8.061], [6.369, 9.922, 15.328], [4.55, 5.86, 6.151], [0.202, 8.404, 11.553], [10.116, 6.56, 5.164], [7.469, 5.895, 5.845], [5.995, 3.833, 6.622], [8.076, 2.392, 7.079], [6.283, 0.56, 9.274], [4.819, 7.752, 11.882], [9.087, 5.544, 5.956], [9.0, 1.446, 10.451], [3.85, 4.76, 8.322], [2.101, 10.224, 11.68], [0.734, 6.008, 12.407], [5.053, 5.809, 10.454], [0.977, 7.029, 11.16], [6.465, 2.39, 7.104], [8.413, 2.573, 11.53], [0.39, 6.489, 9.728], [0.444, 5.499, 13.905], [9.308, 5.028, 17.627], [8.494, 0.273, 19.156], [5.034, 0.723, 21.534], [8.526, 1.985, 23.113], [0.574, 2.309, 13.41], [1.476, 5.468, 19.396], [1.078, 3.835, 16.632], [6.772, 3.136, 23.542], [8.567, 2.106, 18.537], [5.0, 10.448, 19.072], [10.273, 4.57, 22.011], [6.779, 9.919, 19.927], [5.034, 5.972, 21.529], [10.28, 0.694, 23.487], [1.523, 0.728, 21.53], [5.028, 7.232, 23.11], [3.645, 6.273, 15.705], [2.94, 4.863, 10.957], [10.282, 8.385, 23.54], [8.53, 8.701, 21.727], [5.031, 8.699, 21.722], [6.472, 0.387, 17.732], [7.592, 2.295, 15.265], [5.027, 1.985, 23.113], [6.89, 4.647, 19.773], [3.497, 7.16, 17.558], [8.815, 9.557, 17.595], [6.97, 8.884, 17.019], [1.424, 0.441, 18.217], [1.524, 1.985, 23.112], [10.209, 4.754, 20.004], [1.523, 3.452, 21.721], [1.526, 7.236, 23.107], [3.11, 9.972, 19.869], [1.395, 3.246, 18.583], [8.162, 3.379, 17.036], [6.783, 0.694, 23.485], [5.026, 3.446, 21.718], [3.276, 5.943, 23.472], [10.279, 9.822, 22.014], [8.522, 5.978, 21.53], [3.275, 4.566, 22.008], [8.524, 3.451, 21.723], [1.518, 5.976, 21.527], [3.933, 0.354, 17.158], [3.257, 4.494, 19.928], [10.272, 6.589, 14.884], [8.572, 5.882, 19.372], [2.657, 7.237, 19.376], [3.277, 8.383, 23.538], [5.951, 3.219, 17.423], [5.084, 3.93, 19.157], [3.63, 0.695, 14.57], [6.777, 5.943, 23.486], [4.684, 5.456, 17.894], [6.777, 8.384, 23.544], [1.354, 8.879, 19.191], [6.782, 9.818, 22.016], [8.534, 0.727, 21.532], [2.134, 1.679, 19.55], [5.321, 4.881, 15.985], [6.775, 4.57, 22.013], [1.719, 5.653, 17.409], [10.274, 3.136, 23.54], [3.277, 0.693, 23.481], [8.528, 7.232, 23.114], [3.276, 3.134, 23.538], [1.896, 8.519, 17.239], [10.246, 9.941, 19.929], [1.529, 8.702, 21.716], [10.273, 5.944, 23.482], [3.28, 9.818, 22.013], [9.045, 0.571, 13.736], [10.063, 0.454, 11.13], [7.197, 4.338, 12.913], [6.36, 9.644, 12.226], [3.671, 5.925, 13.07], [2.85, 2.802, 13.877], [0.781, 10.243, 15.259], [7.9, 5.994, 14.156], [9.895, 2.981, 16.011], [8.078, 7.925, 15.553], [4.12, 1.957, 19.243], [9.779, 7.364, 16.874], [7.293, 4.928, 15.958], [5.729, 6.475, 14.587], [5.565, 1.393, 15.86], [2.319, 0.075, 16.122], [3.966, 9.904, 12.602], [7.785, 9.36, 13.875], [3.681, 8.455, 14.275], [9.242, 2.452, 13.905], [1.554, 4.597, 14.672], [2.139, 2.312, 16.005], [10.516, 7.222, 19.063]]}, "notes_on_the_results": {"known_limit": "Where our DFT code holds a lanthanide's 4f shell in the core, it uses pslibrary's PAW files with an added f projector. That projector was set by agreement with VASP, so a repeat in VASP isn't wholly independent. "}, "run_times": ["melt and quench of 2 cells with the learned potential PET-MAD, 64 runs (167 atoms): 2,405 to 5,706 s each on 4 vCPUs (AMD EPYC, Intel Xeon).", "r²SCAN relaxation in our DFT code, 128 runs (167 atoms): 357 to 2,439 s each on 16 vCPUs (AMD EPYC, Intel Xeon).", "HSE06 single point in our DFT code, 4 runs (167 atoms): 671 to 1,507 s each on 16 vCPUs (AMD EPYC, Intel Xeon)."]}